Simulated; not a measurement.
{"material": "amorphous Ni₄₂W₃₅B₁₅P₈", "nominal_atomic_percent": {"B": 15.0, "Ni": 42.0, "P": 8.0, "W": 35.0}, "how_its_cells_were_made": "The learned potential PET-MAD-S 1.6 cooled 6 melts of about 100 atoms (starting temperature 4200 to 4400 K) at 120 K/ps, with its pressure corrected to DFT's, to 45% of their starting temperature, and then to 300 K in a few ps. VASP, in r²SCAN at one k-point, without spin, then relaxed each glass's atoms and volume at 0 K. So fast a quench leaves more disorder than a real glass has, and the composition may really crystallise or unmix.", "cell": "Number 3 of 6. One cell's values scatter about the glass's.", "atoms_in_the_cell": {"B": 14, "Ni": 41, "P": 8, "W": 34}, "structure": {"method": "A learned potential's quench, relaxed in r²SCAN by VASP.", "cubic_cell_side_angstrom": 10.523, "positions_angstrom": {"B": [[3.19, 7.36, 2.58], [5.01, 5.12, 4.77], [5.95, 1.79, 2.73], [2.47, 0.53, 9.49], [7.27, 9.14, 7.03], [4.07, 1.1, 10.19], [6.25, 7.99, 3.86], [4.59, 0.93, 5.98], [3.02, 1.72, 6.45], [6.23, 3.77, 2.2], [5.94, 8.75, 10.09], [10.23, 7.38, 5.03], [1.52, 1.57, 3.23], [4.1, 4.47, 8.27]], "Ni": [[8.24, 7.75, 4.04], [4.51, 5.61, 6.65], [5.12, 3.41, 3.82], [1.59, 10.26, 3.73], [7.73, 9.71, 9.09], [2.38, 6.76, 6.27], [9.61, 5.68, 3.28], [3.15, 6.75, 0.63], [1.52, 1.93, 5.15], [9.11, 0.64, 0.04], [6.61, 4.55, 5.8], [8.25, 4.17, 1.98], [4.52, 2.85, 1.31], [1.8, 5.85, 2.74], [10.51, 0.62, 2.1], [5.06, 7.01, 9.67], [9.01, 0.21, 7.28], [5.7, 0.21, 9.75], [8.82, 5.21, 7.92], [3.07, 4.8, 4.66], [3.85, 9.43, 3.08], [4.15, 4.78, 10.23], [5.37, 8.93, 8.12], [6.46, 10.07, 3.2], [8.14, 10.04, 5.07], [6.92, 2.26, 1.02], [2.51, 3.3, 2.91], [0.79, 5.64, 4.95], [7.12, 9.59, 0.93], [3.91, 0.63, 7.99], [8.28, 3.64, 4.47], [8.85, 8.06, 6.44], [5.04, 0.45, 1.52], [9.55, 1.51, 5.29], [2.75, 6.06, 8.58], [0.5, 4.57, 8.95], [10.29, 8.66, 3.34], [8.83, 5.82, 5.54], [1.78, 7.88, 4.26], [8.28, 1.52, 3.12], [0.94, 10.06, 10.2]], "P": [[7.57, 1.39, 9.34], [9.38, 2.41, 1.44], [2.49, 3.78, 0.77], [10.17, 2.61, 8.23], [0.08, 6.9, 1.76], [7.62, 7.22, 1.61], [8.63, 9.93, 2.85], [4.14, 7.84, 6.81]], "W": [[6.37, 5.04, 8.35], [7.9, 2.85, 7.18], [2.87, 2.75, 9.09], [0.69, 2.1, 10.36], [10.04, 8.85, 8.57], [2.29, 8.82, 8.14], [0.31, 9.53, 5.87], [1.09, 7.29, 9.93], [10.26, 3.76, 6.18], [0.26, 4.52, 1.16], [1.73, 8.78, 1.72], [5.3, 7.83, 1.72], [1.18, 0.89, 7.57], [8.6, 3.51, 9.87], [5.58, 9.49, 5.43], [6.59, 7.08, 6.11], [4.27, 7.17, 4.41], [7.44, 7.38, 8.7], [9.07, 6.13, 10.32], [4.84, 3.02, 6.66], [2.53, 0.91, 1.35], [10.5, 3.21, 3.5], [6.42, 0.66, 7.31], [4.34, 5.28, 2.34], [5.56, 2.77, 9.27], [3.64, 9.24, 10.38], [0.25, 6.61, 7.35], [3.91, 1.27, 3.9], [2.95, 9.85, 5.69], [6.54, 5.31, 0.49], [6.62, 1.69, 4.97], [9.39, 8.73, 0.76], [2.27, 4.0, 6.83], [6.77, 5.76, 3.46]]}}, "density": {"method": "The volume that VASP's r²SCAN gave after the learned potential's quench.", "known_error": "Against 31 measured amorphous metals it was 3% high on average, and its root-mean-square error in a change was 9%.", "g_per_cm3": 12.9}, "resistivity": {"method": "Calculated by the Kubo–Greenwood formula, in r²SCAN without spin, by our plane-wave PAW DFT code, at 500 eV on a shifted 3×3×3 mesh. The formula's delta function is broadened to a half-width of 0.1 eV at 1/e of its height. The conductivity is averaged over the axes. The structure is VASP's relaxed one, with no thermal motion, so the temperature enters only by the Fermi function. Spin–orbit coupling, localisation beyond the cell, and a real sample's impurities, voids and surfaces are left out.", "known_error": "It narrowly missed our bar on 93 measured amorphous metals with under 40% of Mn, Fe and Co. It was about 10% low on average, and the root-mean-square error of the logarithm was 26% (32% among films), against 53% for one constant. By a split made afterwards, the 71 that are based on transition metals give 21% against 28%, with 83% of clearly different pairs in the right order, where our bar is 85%. All ten that measure over 300 µΩ cm came out at 0.4 to 0.7 of that. Only one of the 93 held nitrogen, and none was a boride or phosphide of an early transition metal.", "cautions": ["Some of these results are doubtful; see the notes after them."], "at_300_k_microohm_cm": 174.0, "at_other_broadenings_microohm_cm": {"0.05 eV": 190.0, "0.2 eV": 165.0, "0.4 eV": 159.0}, "notes_on_the_results": {"cautions": ["In this cell, the program found no broadening at which the conductivity is level at 300 K.", "Among the checked alloys that were calculated at 100 to 200 µΩ cm, one constant did as well as this method (22%), so a small difference from another such alloy may not be real."]}}, "density_of_states": {"method": "Our sums over the same levels, in r²SCAN without spin, by our plane-wave PAW DFT code, each broadened by exp(−x²/s²) with s = 0.15 eV, and counting both spins.", "known_error": "It wasn't checked against measurements. A measured Sommerfeld coefficient is larger than the bare one, by the electrons' coupling to vibrations and spins.", "at_the_fermi_level_per_ev_and_atom": 0.61}, "run_times": ["r²SCAN ground state and Kubo–Greenwood sums in our DFT code (97 atoms): 175 s on 16 vCPUs (AMD EPYC)."]}